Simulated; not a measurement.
{"formula": "Tl2HgZrCl6", "space_group": "R3", "property": "Bader charges", "method": {"name": "r²SCAN+rVV10, with Bader's analysis of the density", "program": "our DFT code", "known_error": "In our tests on over 100 crystals, our DFT code's and VASP's mean charges of an element differed by 0.01 e in the median, and by about 0.3 e at most, in perchlorates, where our DFT code's match a calculation with all the electrons."}, "notes": ["A Bader charge is not an oxidation state: in a salt it's usually smaller, and in an alloy it also counts how the atoms share the space.", "Our own script averages the atoms' charges, and gives any maximum of the density on a bond between two like atoms of a non-metal or metalloid to those atoms.", "The values leave out spin–orbit coupling.", "The remaining notes are on the crystal's structure and ground state.", "The gap of a halide in r²SCAN+rVV10 is typically 25 to 35% too narrow, by our tests."], "caution": "The crystal's structure or ground state is in some doubt; see the notes after the results.", "structure": {"cell": {"a": 7.071, "c": 22.915}, "sites": [["Tl", "3a", 0, 0, 0], ["Tl", "3a", 0, 0, 0.4566], ["Hg", "3a", 0, 0, 0.1506], ["Zr", "3a", 0, 0, 0.6269], ["Cl", "9b", 0.1086, 0.7855, 0.564], ["Cl", "9b", 0.1218, 0.3433, 0.356]], "relaxed_in": "r²SCAN+rVV10", "starting_structure": "a calculated one from the Alexandria database"}, "values": {"mean_charges_e": {"Tl": 0.77, "Hg": 0.05, "Zr": 2.45, "Cl": -0.67}, "mean_basin_volumes_Å3": {"Tl": 31.3, "Hg": 46.9, "Zr": 11.6, "Cl": 31.8}}, "ground_state": {"method": "r²SCAN+rVV10", "program": "our DFT code", "energy_above_hull_meV_per_atom": 101, "magnetic_order": "none"}, "notes_on_the_results": {"notes": ["The basins leave out 6% of the cell, where the density is under 0.001 electrons per bohr³.", "The remaining notes are on the crystal's structure and ground state.", "The crystal's relaxation moved far from the starting structure."]}, "run_times": {"this_property": ["Our DFT code, r²SCAN+rVV10 single point with Bader charges (10 atoms, 128 k-points): 1.8 min on 4 vCPUs (Intel Xeon)."]}}